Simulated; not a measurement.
{"formula": "SrZr2F11", "space_group": "Ibam", "property": "electric field gradients and quadrupole couplings", "method": {"name": "r²SCAN", "program": "dft", "known_error": "In our tests on 74 crystals, none a known magnet or with a U, 83 quadrupole couplings lay typically 10% from the measured ones, but small ones can be far off, and in four salts with nearly degenerate d orbitals Fe's Mössbauer splittings were mostly 1.6 to 3 times too large."}, "notes": ["The gradients are for atoms at rest. Vzz is the tensor's principal value of largest size. A coupling is the size of eQVzz/h, for the isotope's tabulated quadrupole moment Q (Stone, IAEA, INDC(NDS)-0833, 2021). A site's number counts its element's sites in the structure's order.", "The gradients are those of the magnetic state, whose order, uneven filling of the orbitals or slight distortion can give a site a gradient or an asymmetry that the structure's symmetry forbids. Where it makes a site's atoms differ, the largest is given. An NQR line leaves out the hyperfine field of that order, which would split it.", "The remaining notes are on the crystal's structure and ground state.", "r²SCAN can give a metal moments that are too large, or that the real one lacks, and can choose the wrong order."], "caution": "Some of these results are doubtful; see the notes after them.", "values": {"sites": {"Sr": {"Vzz_1e21_V_per_m2": 2.68, "asymmetry": 0.03, "Vzz_axis": "along c", "isotope": "87Sr", "quadrupole_coupling_size_MHz": 19.8, "highest_NQR_line_MHz": 3.29}, "Zr": {"Vzz_1e21_V_per_m2": 8.79, "asymmetry": 0.92, "isotope": "91Zr", "quadrupole_coupling_size_MHz": 37.4, "highest_NQR_line_MHz": 10.0}, "F1": {"Vzz_1e21_V_per_m2": 8.32, "asymmetry": 0.04}, "F2": {"Vzz_1e21_V_per_m2": 7.24, "asymmetry": 0.03}, "F3": {"Vzz_1e21_V_per_m2": -4.79, "asymmetry": 0.4}, "F4": {"Vzz_1e21_V_per_m2": 3.85, "asymmetry": 0.41}}}, "structure": {"cell": {"a": 7.865, "b": 10.337, "c": 11.238}, "sites": [["Sr", "4a", 0, 0, 0.25], ["Zr", "8j", 0.1334, 0.3224, 0], ["F", "4d", 0.5, 0, 0], ["F", "8j", 0.1292, 0.7182, 0], ["F", "16k", 0.1036, 0.1874, 0.13], ["F", "16k", 0.241, 0.0813, 0.3728]], "relaxed_in": "r²SCAN", "starting_structure": "a calculated one from the Alexandria database"}, "ground_state": {"method": "r²SCAN", "program": "dft", "energy_above_hull_meV_per_atom": 96, "magnetic_order": "ferromagnetic", "kind_of_order_is_decided_in_this_method": false}, "notes_on_the_results": {"notes": ["At Zr, F1, F2, F3 and F4, a coarser mesh of k-points may change the gradient by up to a quarter, or by 0.04 × 10²¹ V/m² where it is small.", "Where the asymmetry is near 1, Vzz's sign and axis say little.", "The remaining notes are on the crystal's structure and ground state.", "The magnetic order is undecided, since a rougher run with opposed spins, which are slight within the atomic spheres, ended near or below parallel spins and wasn't followed up.", "The ground state's Fermi level lies about 0.1 eV below a gap of about 6.7 eV, with 2 holes between them for every 28 atoms. The crystal's carriers and moments are those of holes in its anions' p bands. A functional without exact exchange spreads such holes too far, and so can a hybrid on the same symmetric structure. A real crystal would probably trap them, on single anions or in bonds between two, and not be a magnetic metal."]}, "run_times": {"this_property": ["r²SCAN single point with electric field gradients, 2 runs (28 atoms, spin-polarised): 47 s (144 k-points) and 63 s (256 k-points) on 16 vCPUs (AMD EPYC)."]}}